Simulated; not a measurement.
{"formula": "TiGeMoO6", "space_group": "P-31c", "property": "phonon spectrum", "method": {"name": "harmonic phonons by finite displacements in r²SCAN+U", "program": "The DFT code for the forces and phonopy 4.13 for the interpolation, with our own scripts for the force constants and sums", "known_error": "In our tests of r²SCAN on magnetic insulators, mostly with a U, the highest optical frequency at Γ, without any longitudinal shift, was typically 1% from the measured one and at worst 35% (17 crystals), and the entropy, which lacks the spins' part, up to 22% too low (4)."}, "notes": ["The force constants are from frozen waves at 6 distinct wavevectors, on a superlattice that is at least 9 Å across.", "Its magnetic state has less symmetry than its space group, as has any distortion that comes with it, which can split modes, and where it makes two kinds of one named point, the softer is listed.", "The LO–TO splitting is from Born charges and ε∞ found by perturbation theory with PBEsol+U, on the crystal as relaxed in PBEsol+U, with a U of 4.38 eV on Mo, so the longitudinal modes and the highest frequency are less sure than the rest.", "On a superlattice under 10 Å across the displacements may be off by 5% or more, since it has few of the long waves on which they rest.", "The sums over the modes are given whether or not the crystal survives to each temperature, and leave out anharmonicity, thermal expansion and the spins' part.", "An instability between the calculated wavevectors could be missed, as could a weak one to a uniform strain.", "The Debye temperature is that of a Debye spectrum with the same mean frequency, and can lie far from the usual one, which rests on the sound waves.", "The dispersion's lines are in the reciprocal axes of the conventional cell, and run from Γ up to the wave that doubles the primitive cell. A point with * is interpolated, which is least sure for the lowest branches, and can make a real mode imaginary. At ζ = 0 the longitudinal modes have their shift for that direction. On a superlattice under 10 Å across, a low mode with * can be off by half or more, as one was in our test of HfVGe. The moments make some equivalent directions unlike. Each line is only one of those, and its indices don't say which.", "The remaining notes are on the crystal's structure and ground state.", "The gap in r²SCAN+U may be too narrow, but a U on Mo or W can also open a gap in a crystal that is really a metal.", "r²SCAN+U can choose the wrong magnetic order, or give one to a crystal that really has none."], "values": {"has_imaginary_modes": false, "highest_frequency_cm-1": 763, "optical_frequencies_at_gamma_cm-1": [134, 135, 151, 152, 179, 179, 220, 259, 259, 262, 262, 264, 265, 277, 278, 293, 294, 309, 309, 359, 387, 388, 395, 395, 397, 414, 416, 416, 437, 440, 441, 455, 455, 456, 480, 481, 502, 503, 521, 523, 524, 551, 567, 567, 616, 617, 624, 646, 740, 747, 761], "frequencies_at_zone_boundary_cm-1": {"A": [72, 72, 73, 73, 130, 130, 150, 150, 241, 241, 241, 241, 271, 271, 271, 271, 292, 292, 293, 293, 294, 294, 375, 375, 388, 388, 388, 388, 430, 430, 431, 431, 442, 442, 466, 466, 466, 466, 511, 511, 512, 512, 533, 533, 596, 596, 597, 597, 637, 637, 743, 743, 759, 759], "M": [82, 86, 136, 144, 162, 164, 166, 180, 198, 220, 223, 227, 245, 264, 265, 273, 276, 299, 307, 333, 339, 342, 346, 356, 358, 366, 390, 394, 397, 410, 413, 428, 438, 448, 451, 458, 459, 460, 498, 500, 523, 529, 537, 540, 556, 560, 575, 600, 675, 686, 717, 738, 743, 749], "L": [111, 111, 136, 136, 148, 148, 191, 191, 212, 212, 220, 220, 257, 257, 275, 275, 280, 280, 315, 315, 337, 337, 357, 357, 373, 373, 377, 377, 412, 412, 419, 419, 434, 434, 458, 458, 468, 468, 504, 504, 523, 523, 539, 539, 568, 568, 571, 571, 681, 681, 727, 727, 747, 747]}, "dispersion_cm-1": {"(ζ, 0, 0)": {"ζ = 0": [0, 0, 0, 134, 135, 151, 152, 179, 189, 221, 259, 260, 262, 262, 263, 265, 277, 279, 293, 294, 309, 359, 387, 388, 391, 395, 397, 400, 414, 416, 416, 437, 440, 441, 455, 455, 456, 481, 502, 503, 521, 523, 524, 551, 567, 567, 615, 616, 624, 646, 738, 740, 747, 761], "ζ = 1/4*": [51, 82, 118, 135, 146, 147, 156, 179, 197, 221, 229, 245, 256, 258, 260, 269, 271, 291, 296, 328, 336, 347, 375, 378, 382, 384, 390, 404, 411, 412, 422, 423, 434, 438, 450, 453, 462, 475, 490, 495, 510, 531, 544, 556, 558, 567, 583, 589, 662, 666, 728, 741, 746, 754], "ζ = 1/2": [82, 86, 136, 144, 162, 164, 166, 180, 198, 220, 223, 227, 245, 264, 265, 273, 276, 299, 307, 333, 339, 342, 346, 356, 358, 366, 390, 394, 397, 410, 413, 428, 438, 448, 451, 458, 459, 460, 498, 500, 523, 529, 537, 540, 556, 560, 575, 600, 675, 686, 717, 738, 743, 749]}, "(ζ, ζ, 0)": {"ζ = 0": [0, 0, 0, 134, 135, 151, 152, 179, 189, 221, 259, 260, 262, 262, 263, 265, 277, 279, 293, 294, 309, 359, 387, 388, 391, 395, 397, 400, 414, 416, 416, 437, 440, 441, 455, 455, 456, 481, 502, 503, 521, 523, 524, 551, 567, 567, 615, 616, 624, 646, 738, 740, 747, 761], "ζ = 1/3*": [110, 110, 131, 134, 158, 158, 175, 175, 189, 218, 239, 239, 255, 256, 284, 291, 292, 299, 308, 308, 333, 333, 348, 349, 357, 358, 389, 390, 396, 397, 407, 432, 432, 435, 447, 462, 473, 473, 486, 494, 524, 529, 530, 556, 556, 572, 572, 581, 686, 686, 728, 728, 741, 750], "ζ = 1/2": [82, 86, 136, 144, 162, 164, 166, 180, 198, 220, 223, 227, 245, 264, 265, 273, 276, 299, 307, 333, 339, 342, 346, 356, 358, 366, 390, 394, 397, 410, 413, 428, 438, 448, 451, 458, 459, 460, 498, 500, 523, 529, 537, 540, 556, 560, 575, 600, 675, 686, 717, 738, 743, 749]}, "(0, 0, ζ)": {"ζ = 0": [0, 0, 0, 134, 151, 152, 154, 179, 179, 221, 259, 259, 262, 263, 265, 277, 278, 288, 293, 294, 309, 309, 375, 387, 388, 395, 395, 397, 414, 416, 416, 440, 441, 455, 455, 456, 480, 481, 502, 503, 521, 523, 524, 551, 567, 567, 616, 617, 624, 646, 734, 740, 747, 761], "ζ = 1/4*": [33, 34, 70, 116, 117, 137, 152, 190, 209, 209, 259, 260, 263, 263, 274, 275, 282, 291, 291, 292, 303, 303, 374, 385, 387, 387, 392, 392, 421, 421, 426, 438, 438, 452, 457, 458, 476, 476, 505, 505, 519, 519, 524, 545, 577, 578, 611, 611, 628, 644, 740, 741, 749, 763], "ζ = 1/2": [72, 72, 73, 73, 130, 130, 150, 150, 241, 241, 241, 241, 271, 271, 271, 271, 292, 292, 293, 293, 294, 294, 375, 375, 388, 388, 388, 388, 430, 430, 431, 431, 442, 442, 466, 466, 466, 466, 511, 511, 512, 512, 533, 533, 596, 596, 597, 597, 637, 637, 743, 743, 759, 759]}}, "density_of_states": {"bin_width_cm-1": 40, "percent_of_modes": [0, 1, 4, 6, 5, 6, 8, 7, 7, 9, 10, 8, 6, 7, 6, 0, 2, 1, 7, 0]}, "mean_frequency_cm-1": 394, "mean_frequency_by_element_cm-1": {"Ti": 293, "Ge": 267, "Mo": 232, "O": 458}, "debye_temperature_of_the_mean_frequency_K": 755, "widest_gap_cm-1": 30, "branch_groups": [{"branches": 48, "range_cm-1": [0, 617], "kinetic_energy_percent": {"O": 63, "Ge": 12, "Mo": 12, "Ti": 12}}, {"branches": 2, "range_cm-1": [624, 687], "kinetic_energy_percent": {"O": 95}}, {"branches": 4, "range_cm-1": [717, 763], "kinetic_energy_percent": {"O": 92}}], "zero_point_energy_meV_per_atom": 73.2, "vibrational_free_energy_meV_per_atom": {"50 K": 73, "100 K": 72, "200 K": 66, "298 K": 53, "600 K": -21, "1000 K": -175}, "vibrational_entropy_J_per_K_mol_atoms": {"50 K": 0.6, "100 K": 2.8, "200 K": 9.4, "298 K": 15.8, "600 K": 30.5, "1000 K": 42.6}, "isochoric_heat_capacity_J_per_K_mol_atoms": {"50 K": 1.5, "100 K": 5.7, "200 K": 13.8, "298 K": 18.3, "600 K": 22.9, "1000 K": 24.2}, "isochoric_specific_heat_at_298_K_J_per_g_K": 0.527, "mean_on_site_force_constant_N_per_m": {"Ti": 308, "Ge": 391, "Mo": 373, "O": 221}, "rms_displacement_along_one_axis_at_298_K_Å": {"Ti": 0.07, "Ge": 0.06, "Mo": 0.054, "O": 0.071}, "rms_displacement_along_one_axis_at_0_K_Å": {"Ti": 0.041, "Ge": 0.034, "Mo": 0.031, "O": 0.052}, "rms_displacement_by_axis_at_298_K_Å": {"Ti": {"c": 0.082, "perpendicular to c": 0.063}, "Ge": {"c": 0.067, "perpendicular to c": 0.056}, "Mo": {"c": 0.052, "perpendicular to c": 0.055}, "O": {"c": 0.07, "perpendicular to c": 0.071}}}, "structure": {"cell": {"a": 4.93, "c": 8.86}, "sites": [["Ti", "2c", "1/3", "2/3", 0.25], ["Ge", "2d", "2/3", "1/3", 0.25], ["Mo", "2b", 0, 0, 0], ["O", "12i", 0.01, 0.3471, 0.6334]], "relaxed_in": "r²SCAN+U (U = 1.4 eV on Ti and 2.7 eV on Mo)", "starting_structure": "a calculated one from the Alexandria database"}, "ground_state": {"method": "r²SCAN+U", "program": "dft", "energy_above_hull_meV_per_atom": 80, "magnetic_order": "antiferromagnetic"}, "notes_on_the_results": {"notes": ["The optical frequencies at Γ are without the shift of the longitudinal modes, which takes none above the highest.", "The zone's boundary is listed only where a wave doubles the cell. The softest mode there has 33% of its kinetic energy on O, 30% on Mo, 22% on Ge and 16% on Ti, and moves the atoms mostly perpendicular to c.", "The forces are those of its calculated antiferromagnetic order at 0 K."]}, "run_times": {"this_property": ["r²SCAN+U single point, 136 runs (spin-polarised): from 36 s (36 atoms, 64 k-points) to 6.3 min (72 atoms, 32 k-points) on 16 vCPUs, summing to 5.3 h.", "PBEsol+U single point, 2 runs (36 atoms, 24 k-points, spin-polarised): 25 to 39 s each on 4 vCPUs (Intel Xeon).", "PBEsol+U single point (36 atoms, 108 k-points, spin-polarised): 62 s on 16 vCPUs (Intel Xeon).", "PBEsol+U search for the lowest filling of the orbitals (36 atoms, 12 k-points, spin-polarised, light settings): 4.3 min on 4 vCPUs (Intel Xeon).", "PBEsol+U relaxation (36 atoms, 24 k-points, spin-polarised, 7 steps): 33 s on 16 vCPUs (Intel Xeon).", "PBEsol+U single point with band energies, 2 runs (36 atoms, 108 k-points, spin-polarised): 19 s (bands at 21 k-points) and 65 s (bands at 73 k-points) on 16 vCPUs.", "PBEsol+U DFPT permittivity and Born charges with their ground state (36 atoms, 60 k-points, further k-points of its own for the field's response, spin-polarised): 6.1 min on 16 vCPUs (Intel Xeon).", "phonopy, phonon spectrum and thermal properties from given force constants (18 atoms): 31 s on 4 vCPUs (Intel Xeon).", "phonopy, phonon density of states from given force constants (18 atoms): 13 s on 4 vCPUs (Intel Xeon).", "phonopy, phonon dispersion from given force constants (18 atoms): 2 s on 4 vCPUs (Intel Xeon).", "Together these used 87 vCPU-hours."]}}